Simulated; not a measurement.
{"material": "amorphous Si₈₄Ca₁₆ oxynitride with 67% N", "family": "silicate glasses and oxynitrides", "design": {"base": "Si", "second": "Ca", "second_percent": 16, "third": null, "third_percent": 0, "fourth": null, "fourth_percent": 0, "nitrogen": 67}, "nominal_atomic_percent": {"Ca": 6.73, "N": 38.83, "O": 19.12, "Si": 35.32}, "method": "The learned potential PET-MAD-S 1.6 cooled 6 melts of about 100 atoms (starting temperature 3700 to 4200 K) at 82 to 92 K/ps, with its pressure corrected to DFT's, to 45% of their starting temperature, and then to 300 K in a few ps. r²SCAN+rVV10 then relaxed each glass's atoms and volume at 0 K. Springs kept the hot anions from pairing. So fast a quench leaves more disorder than a real glass has, and the composition may really crystallise or unmix. VASP then calculated the cells in r²SCAN+rVV10 at one k-point, without spin. A cell counts as relaxed if no force is over 0.15 eV/Å. A learned potential proposes how the ions follow a strain or a field, and directions in which it slides are pinned. That can leave one cell's modulus a fifth too high. The moduli are Voigt's averages, an upper bound. Neighbours are counted within 1.32 times the cation's usual distance to its three nearest anions, and their means are over the cations. The mean bond length averages each kind of bond's median. The formation energy is from the elements' crystals and molecules, whose runs had their own cutoff and k-meshes, with no correction. The electrons' responses are plain r²SCAN's. The spectrum is of independent electrons on a finer mesh, with the empty bands raised by HSE06's shift. Tauc's line is fitted where α is 30,000 to 200,000 per cm, and no gap is given where it ends well below the cells' lowest transitions. The index is at 633 nm, from ε∞ in a finite field, with that spectrum's dispersion.", "check_against_measurements": {"summary": "Against measurements on dense films and bulk glasses of oxides and oxynitrides, this method's mean error, and its root-mean-square error in a change, were: density 1% low and 5% (45 cases); Young's modulus 18% low and 21% (29 cases); index 1% high and 3% (34 cases); dielectric constant κ 3% low and 37% (76 cases); Tauc gap 13% low and 23% (31 cases, and 1 with no value). Over amorphous materials of all sorts, they were 1% high and 2% for 50 bond lengths, and 1% high and 13% for 53 coordination numbers. No formation energy or thermal conductivity was compared.", "properties": {"density": {"bar": "met", "least_change_taken_as_resolved": "12%"}, "Young's modulus": {"bar": "missed, with an error in a change of 21% (23% among films), against a bar of 11% and 64% for predicting no change", "least_change_taken_as_resolved": "26%"}, "refractive index": {"bar": "missed, with an error in a change of 4.1% among films, against a bar of 3.5% and 19% for predicting no change", "least_change_taken_as_resolved": "7%"}, "dielectric constant κ": {"bar": "missed, with an error in a change of 37% (45% among films), against a bar of 15% and 90% for predicting no change", "least_change_taken_as_resolved": "45%"}, "Tauc gap": {"bar": "missed, with an error in a change of 23%, against a bar of 9% and 39% for predicting no change", "least_change_taken_as_resolved": "26%"}, "mean bond length": {"bar": "missed, with an error in a change of 2.7% among films, against a bar of 2% and 22% for predicting no change", "least_change_taken_as_resolved": "4%"}, "mean coordination number": {"bar": "missed, with an error in a change of 13% (15% among films), against a bar of 10% and 69% for predicting no change", "least_change_taken_as_resolved": "17%"}}}, "density_g_per_cm3": {"mean": 2.854, "standard_error": 0.028, "cells": 6}, "youngs_modulus_gpa": {"mean": 151.243, "standard_error": 4.799, "cells": 6}, "refractive_index": {"mean": 1.866, "standard_error": 0.005, "cells": 4}, "static_dielectric_constant": {"mean": 8.314, "standard_error": 0.415, "cells": 4}, "tauc_gap_ev": {"mean": 4.765, "standard_error": 0.152, "cells": 4}, "mean_coordination": {"mean": 4.296, "standard_error": 0.026, "cells": 6}, "mean_bond_length_angstrom": {"mean": 1.884, "standard_error": 0.009, "cells": 6}, "formation_energy_ev_per_atom": {"mean": -1.709, "standard_error": 0.013, "cells": 6}, "reuss_lower_bound_on_youngs_modulus_gpa": 144.21, "neighbours": {"Ca": {"N": {"number": 3.475, "median_distance_angstrom": 2.544}, "O": {"number": 2.525, "median_distance_angstrom": 2.421}}, "N": {"Ca": {"number": 0.594, "median_distance_angstrom": 2.544}, "Si": {"number": 2.718, "median_distance_angstrom": 1.73}}, "O": {"Ca": {"number": 0.878, "median_distance_angstrom": 2.421}, "Si": {"number": 1.835, "median_distance_angstrom": 1.656}}, "Si": {"N": {"number": 2.986, "median_distance_angstrom": 1.73}, "O": {"number": 0.991, "median_distance_angstrom": 1.656}}}, "spectrum": {"note": "Near and below the gap it includes the defect states that so fast a quench leaves.", "photon_energy_ev": [3.8, 4.3, 4.8, 5.3, 5.8, 6.3, 6.8, 7.3, 7.8], "epsilon_2": [0.004, 0.031, 0.046, 0.158, 0.431, 0.793, 1.324, 1.947, 2.506]}, "notes_on_the_results": {"remarks": ["HSE06's highest filled and lowest empty levels at Γ, which may be a defect's, lie 4.16, 4.12, 4.18, 3.57 eV apart in the cells. It puts the six levels on each side of the gap 0.96 eV further apart, on average, than r²SCAN does.", "Tauc's line is fitted to the cells' mean r²SCAN spectrum of independent electrons, raised by that much, where α is 30,000 to 200,000 cm⁻¹. α first reaches 10,000 cm⁻¹ at 5.00 eV and 100,000 cm⁻¹ at 6.25 eV.", "The cells' own indices are 1.877, 1.864, 1.870, 1.854, and those cells' mean density is 2.826 g/cm³."]}, "run_times": ["melt and quench on the learned potential PET-MAD-S 1.6 (with VASP's single points, to correct its pressure), 6 runs (98 to 102 atoms): 2,700 to 7,449 s each on 4 vCPUs (AMD EPYC, Intel Xeon).", "r²SCAN+rVV10 relaxation in VASP, 6 runs (98 to 102 atoms): 223 to 643 s each on 16 vCPUs (AMD EPYC, Intel Xeon).", "r²SCAN response to a field in VASP, 4 runs (98 to 102 atoms): 677 to 1,265 s each on 16 vCPUs (AMD EPYC, Intel Xeon).", "r²SCAN+rVV10 force constants in VASP, 4 runs (98 to 102 atoms): 488 to 592 s each on 16 vCPUs (AMD EPYC, Intel Xeon).", "r²SCAN+rVV10 elastic constants in VASP, 6 runs (98 to 102 atoms): 492 to 948 s each on 16 vCPUs (AMD EPYC, Intel Xeon).", "HSE06 levels in VASP, 4 runs (98 to 102 atoms): 103 to 168 s each on 16 vCPUs (AMD EPYC, Intel Xeon).", "r²SCAN optical spectrum in VASP, 4 runs (98 to 102 atoms): 496 to 643 s each on 16 vCPUs (AMD EPYC, Intel Xeon)."]}